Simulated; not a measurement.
{"film": "amorphous In–Ga oxide (In:Ga = 2:1)", "defect": "one added H", "method": "Plane-wave PAW DFT in VASP 6.6.1, with the potentials In_d, Ga_d_GW, Zn, O and H, at 450 eV, in a periodic amorphous cell of about 72 metal atoms, made self-consistent at the one k-point (¼, ¼, ¼). Each run begins with a rough one in PBEsol, which in a charged cell gives a BRMIX warning, as it starts from neutral atoms. Every run is a single point at a structure that r²SCAN relaxed in our DFT code, in a cell that a learned potential had quenched. A defect's structure is a minimum from a search about one site. It needn't be the lowest there, nor its charge the stable one. The cell has one defect for about 100 O, and a uniform background cancels any charge. Its O are matched to the perfect film's by the least movement, which also names any vacant site, and a distance from the defect is from the nearest of that site and its H. The O K edge is the absorption of X-rays by one O's 1s electron, in the dipole approximation, as the mean of three polarisations. The cell is made self-consistent, without spin, with a whole 1s electron or half of one taken from that O and from the cell, in the meta-GGA r²SCAN or LAK. With that density held, the empty levels are found at four special k-points. A line's energy is its level, plus the cost in total energy of the whole hole in the same functional, plus one constant for each method, which puts crystalline ZnO's highest peak at 537.6 eV, the median of seven published spectra, which span 1.1 eV. Lines are Gaussians, 1 eV wide at half height, and there are no vibrations or excitations of a second electron. Everything is for 528 to 548 eV. The edge is where the cross-section first reaches 0.25 Mb, the mean energy is weighted by it, and a peak is a maximum that stands out by 3% of the highest. An initial-state shift is the depth of r²SCAN's 1s level with no hole, less the mean in the perfect cell. For that, the levels of the half of the atoms that lie furthest from the defect are aligned with the perfect cell's. The O is the hydroxyl's, or at a vacancy the one within 4 Å whose level the vacancy changes most, up or down. It's compared with the O at the same site of the perfect film. A film's spectrum would be the mean over all its O. The initial-state shifts aren't corrected for the charged defect's periodic images or background. In, Ga and Zn count as bonded to O within 2.65, 2.35 and 2.5 Å, and to H within 2.45, 2.2 and 2.25, and H to O within 1.3.", "film's_making": "The film is modelled by 8 cubic, periodic and stoichiometric cells of 180 atoms, with no surface and no hydrogen of their own. A learned potential cooled each from a melt, at 10 K/ps from 1,900 to 700 K, at no pressure. r²SCAN relaxed the cells to zero pressure, though a cube keeps a shear stress of about 1 GPa, and aged them: it put a vacancy (neutral, and +2) or a proton at each O, or a hydride beside each metal atom, relaxed, undid that and relaxed again, and kept any form that was over 0.04 eV lower with no O–O or metal–metal bond. A wider search can still find lower ones. A sputtered or ALD film isn't made so, and its structure may differ.", "known_errors": "At three sites in r²SCAN with a whole hole, a 3×3×3 mesh in place of the four k-points changed the cross-section by 1% on average, and moved the edge and peaks by at most 0.1 eV, though a faint peak can come or go. No larger cell was tried, and no second code has repeated a spectrum.", "lab_check": "Six measured peaks of crystalline β-Ga₂O₃, In₂O₃ and Mg(OH)₂ were compared with our nearest ones. On the scale that we had fixed beforehand, from the highest peaks of ZnO and MgO, r²SCAN's with a whole hole were 1.0 eV off on average, or 30% of the peaks' spacing, which misses our bar of 15%. That matched different peaks of MgO, so after seeing the spectra we set the scale here on ZnO alone. On it the miss is 0.5 eV (15%) with a whole hole in either functional, which is no fresh test. Half a hole does as well on the oxides, but gives no separate first peak in the hydroxide. The heights weren't checked, and we found no measured spectrum of a film like these or of a defect.", "series": "O K edges: added H atoms in amorphous In–Ga oxide (In:Ga = 2:1)", "cell": {"name": "cell 1, site 159", "atoms_with_no_defect": "In48 Ga24 O108", "side_Å": 13.25, "film's_density_g/cm³": 6.44}, "charge": "+1", "hydrogen_is": "a hydroxyl", "atoms_within_4_Å_of_the_defect_or_described_below,_by_their_numbers_in_this_cell,_xyz_in_Å": "H 180: 0.00 0.00 0.00; O 147: -0.29 0.86 -0.45; O 133: 0.26 -1.25 0.88; Ga 70: -1.13 0.15 -2.01; Ga 64: 1.09 2.24 -0.38; O 153: 0.11 -1.16 -2.33; In 25: 1.50 -0.18 2.20; O 83: 0.95 1.91 1.63; O 129: 2.91 -0.09 0.57; In 17: -1.34 -1.63 2.31; O 154: -2.86 -0.14 -1.49; O 127: -0.45 0.11 3.21; O 89: 2.18 1.54 -1.90; In 8: -1.13 1.99 2.38; Ga 50: -3.32 0.07 0.28; In 4: 1.14 -3.11 0.85; O 159: -2.92 -1.55 1.06; O 112: -2.94 1.22 1.67; In 2: 1.80 -0.27 -3.20; O 170: 0.00 3.59 -0.94; O 126: -0.76 1.37 -3.39", "about_this_form": ["The film doesn't go back once this defect is undone, so its changes include a lasting rearrangement."], "O": "atom 147", "is": "a hydroxyl's O", "neighbours_(and_how_many_O_each_metal_has)": "Ga at 1.91 Å (4 O), Ga at 1.95 Å (5 O); H at 1.016 Å", "from_the_defect_Å": 1.02, "in_the_perfect_film": "Ga at 1.83 Å (4 O), Ga at 1.88 Å (4 O), In at 2.45 Å (7 O), In at 2.62 Å (6 O)", "moved_from_there_Å": 0.88, "initial-state_shift_in_r²SCAN_eV": 0.44, "of_which_the_change_from_the_perfect_film_eV": 0.41, "absorption_in_the_perfect_film": {"cross-section_in_Mb_at_every_0.5_eV_from_528_eV": {"r²SCAN, whole hole": "0.00 0.00 0.00 0.00 0.00 0.00 0.02 0.06 0.15 0.33 0.60 0.96 1.24 1.10 0.85 0.65 0.60 0.74 0.91 0.94 0.79 0.69 0.68 0.62 0.49 0.43 0.43 0.41 0.40 0.44 0.46 0.42 0.37 0.34 0.33 0.36 0.37 0.34 0.33 0.34 0.35", "r²SCAN, half a hole": "0.00 0.00 0.00 0.00 0.00 0.02 0.04 0.09 0.18 0.30 0.47 0.76 1.05 1.11 0.96 0.80 0.75 0.85 1.04 1.07 0.96 0.90 0.89 0.82 0.67 0.60 0.51 0.47 0.52 0.58 0.55 0.50 0.46 0.42 0.43 0.45 0.42 0.39 0.38 0.37 0.37", "LAK, whole hole": "0.00 0.00 0.00 0.00 0.00 0.01 0.02 0.07 0.16 0.34 0.60 0.95 1.20 1.06 0.82 0.64 0.60 0.75 0.90 0.87 0.73 0.65 0.64 0.59 0.48 0.41 0.42 0.40 0.39 0.41 0.44 0.42 0.37 0.34 0.33 0.36 0.37 0.34 0.33 0.33 0.34"}, "peaks_in_eV_(and_Mb)": {"r²SCAN, whole hole": "534.1 (1.25), 537.3 (0.95), 543.0 (0.46)", "r²SCAN, half a hole": "534.3 (1.12), 537.3 (1.09), 542.6 (0.58)", "LAK, whole hole": "534.0 (1.20), 537.2 (0.91), 543.1 (0.44), 545.8 (0.37)"}, "edge_eV": {"r²SCAN, whole hole": 532.31, "r²SCAN, half a hole": 532.3, "LAK, whole hole": 532.3}, "mean_energy_eV": {"r²SCAN, whole hole": 538.61, "r²SCAN, half a hole": 538.92, "LAK, whole hole": 538.6}}, "absorption_with_the_defect": {"cross-section_in_Mb_at_every_0.5_eV_from_528_eV": {"r²SCAN, whole hole": "0.00 0.00 0.00 0.00 0.00 0.00 0.00 0.00 0.01 0.04 0.10 0.20 0.36 0.57 0.72 0.72 0.67 0.72 0.66 0.63 0.82 1.10 1.36 1.50 1.30 1.04 0.92 0.86 0.75 0.66 0.56 0.47 0.43 0.41 0.42 0.44 0.41 0.35 0.35 0.39 0.43", "r²SCAN, half a hole": "0.00 0.00 0.00 0.00 0.00 0.00 0.00 0.01 0.03 0.07 0.13 0.20 0.30 0.42 0.58 0.68 0.74 0.65 0.50 0.50 0.62 0.74 0.92 1.11 1.22 1.25 1.29 1.26 1.25 1.15 0.91 0.76 0.69 0.63 0.62 0.60 0.50 0.45 0.46 0.50 0.50", "LAK, whole hole": "0.00 0.00 0.00 0.00 0.00 0.00 0.00 0.00 0.01 0.04 0.09 0.18 0.33 0.54 0.71 0.73 0.67 0.70 0.67 0.63 0.79 1.06 1.31 1.45 1.29 1.04 0.90 0.83 0.71 0.62 0.56 0.49 0.44 0.42 0.42 0.42 0.41 0.36 0.35 0.38 0.42"}, "peaks_in_eV_(and_Mb)": {"r²SCAN, whole hole": "535.2 (0.74), 536.5 (0.72), 539.4 (1.50)", "r²SCAN, half a hole": "536.0 (0.74), 541.1 (1.29)", "LAK, whole hole": "535.3 (0.74), 539.5 (1.45)"}, "edge_eV": {"r²SCAN, whole hole": 533.68, "r²SCAN, half a hole": 533.78, "LAK, whole hole": 533.75}, "mean_energy_eV": {"r²SCAN, whole hole": 540.02, "r²SCAN, half a hole": 540.75, "LAK, whole hole": 540.06}}, "change_from_the_perfect_film_eV": {"edge": {"r²SCAN, whole hole": 1.37, "r²SCAN, half a hole": 1.48, "LAK, whole hole": 1.45}, "mean energy": {"r²SCAN, whole hole": 1.42, "r²SCAN, half a hole": 1.83, "LAK, whole hole": 1.47}}, "run_times": ["r²SCAN ground state, with core levels and field gradients, in VASP, 2 runs (180 to 181 atoms): 891 to 1,201 s each on 16 vCPUs (AMD EPYC).", "r²SCAN single point with a core hole, and its absorption at that density, in VASP, 2 runs (180 to 181 atoms): 2,997 to 5,406 s each on 16 vCPUs (AMD EPYC).", "r²SCAN single point with half a core hole, and its absorption at that density, in VASP, 2 runs (180 to 181 atoms): 2,253 to 3,261 s each on 16 vCPUs (AMD EPYC).", "LAK single point with a core hole, and its absorption at that density, in VASP, 2 runs (180 to 181 atoms): 2,249 to 2,654 s each on 16 vCPUs (AMD EPYC).", "LAK ground state, with core levels and field gradients, in VASP, 2 runs (180 to 181 atoms): 826 to 1,575 s each on 16 vCPUs (AMD EPYC, Intel Xeon)."]}